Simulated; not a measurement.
{"material": "GaN with B on 20.8% of the cation sites, stress-free", "series": ["GaN with n B on cation sites, in a cell of 48 formula units, stress-free: the number n changes"], "method": "Plane-wave PAW DFT in our DFT code, with static nuclei, in a neutral periodic cell of 48 formula units, Ga38B10N48. Structures were searched with the learned potential PET-MAD, which also proposed the steps, and relaxed on r²SCAN+rVV10's forces at the k-point (¼, ¼, ¼). Values in r²SCAN, PBEsol and LDA are each relaxed again in that functional, on its own lattice, and HSE06's are single points on the r²SCAN+rVV10 structures. Energies, gaps and charges are taken on four k-points that include Γ, after a search for lower electronic states, which also tries spin in the main method, and in the others if the gap is narrow. A gap is between the last filled and the first empty level there, a defect's included. The smooth cutoff is centred at 570 eV, or 510 eV in HSE06. The cell's size and c/a are free, and it keeps its hexagonal or cubic shape. The cations are in one fixed quasi-random arrangement. Coordinations are Hoppe's effective ones, with their weighted bond lengths. The layered structure is the wurtzite's own cell, relaxed with each column's mean buckling held at zero, so it needn't be a minimum. Rock salt and zinc blende have a quasi-random arrangement of their own. Two cells' levels are lined up by the mean electrostatic potential at their N atoms. There is no vibrational, surface or interface energy.", "known_errors": ["The checks against measurements give mean differences, for r²SCAN+rVV10 unless another method is named. Our marks were set beforehand. A value's is in brackets, and changes between compositions or stresses have to be within 50% of their size, with 80% going the right way.", "The lattice constant a, against AlScN and GaScN films: 0.8% off on 13 values (mark 1%); the changes are 31% off; 9 of 9 go the right way. This met our marks.", "The ratio c/a, against AlScN, AlBN, GaScN and ZnMgO films: 0.9% off on 20 values (mark 1.5%); the changes are 33% off; 12 of 12 go the right way. This met our marks.", "The HSE06 gap, against AlScN, AlBN, AlYN and ZnMgO films: 12% off on 13 values (mark 10%); the changes are 39% off; 7 of 8 go the right way. This missed our marks.", "The dopant's share past which rock salt is lower than wurtzite, against where it first appears in films: 33% off on 4 values (mark 25%). This missed our marks. It's 49% against 35 to 40% in AlScN, 37% against 58% in ZnMgO, and 19% against 30% in AlCrN.", "Other dopants weren't checked, nor the effects of vacancies or strain.", "VASP's r²SCAN+rVV10 differs by 1% on 7 energies (of 339 meV per formula unit on average).", "In undoped crystals, on 33 energies (of 350 meV per formula unit on average), the differences from the RPA are 3% for r²SCAN+rVV10, 5% for r²SCAN, 9% for PBEsol, 6% for LDA and 4% for HSE06.", "A doped cell's stress-free phases are searched twice, the second time harder. So a lower form may remain.", "Another quasi-random arrangement of the dopants changed 36 energies between phases by 5% on average, and 27 meV per formula unit at most."], "energy_over_the_wurtzite_phase_meV_per_formula_unit": {"layered hexagonal (held flat)": {"r²SCAN+rVV10": 407.8, "r²SCAN": 387.8, "PBEsol": 403.5, "LDA": 429.8, "HSE06": 392.2, "methods_agree_on_the_sign": "yes"}, "zinc blende": {"r²SCAN+rVV10": 28.2, "r²SCAN": 29.3, "PBEsol": 26.1, "LDA": 24.2, "HSE06": 34.5, "methods_agree_on_the_sign": "yes"}}, "lowest_of_these": {"r²SCAN+rVV10": "wurtzite", "r²SCAN": "wurtzite", "PBEsol": "wurtzite", "LDA": "wurtzite", "HSE06": "wurtzite"}, "changes": {"from": "GaN, stress-free", "the layered hexagonal (held flat) phase's energy over the wurtzite phase's, in meV per formula unit": {"r²SCAN+rVV10": -82.4, "r²SCAN": -107.6, "PBEsol": -64.6, "LDA": -57.2, "HSE06": -97.5, "methods_agree_on_the_sign": "yes"}, "the zinc blende phase's energy over the wurtzite phase's, in meV per formula unit": {"r²SCAN+rVV10": 14.5, "r²SCAN": 15.3, "PBEsol": 14.5, "LDA": 13.4, "HSE06": 15.6, "methods_agree_on_the_sign": "yes"}, "the wurtzite phase's gap, in eV": {"r²SCAN+rVV10": 0.22, "r²SCAN": 0.19, "PBEsol": 0.29, "LDA": 0.52, "HSE06": 0.23, "methods_agree_on_the_sign": "yes"}, "the wurtzite phase's last filled and first empty levels, in eV": {"HSE06": [0.47, 0.7]}}, "phases": {"wurtzite": {"search": "PET-MAD relaxed 51 starts, of which 51 kept this phase, and r²SCAN+rVV10 refined 2.", "r²SCAN+rVV10": {"a_A": 3.041, "c_A": 5.027, "c_over_a": 1.653, "mean_u": 0.3805, "least_and_most_buckling_of_a_column_A": [0.21, 0.9], "volume_per_cation_site_A3": 20.13, "by_element": {"Ga": {"coordination": 4.0, "bond_A": 1.933, "bader_charge_e": 1.66}, "B": {"coordination": 3.7, "bond_A": 1.606, "bader_charge_e": 2.23}, "N": {"coordination": 3.2, "bond_A": 1.793, "bader_charge_e": -1.78}}}, "r²SCAN": {"a_A": 3.046, "c_A": 5.039}, "PBEsol": {"a_A": 3.044, "c_A": 5.032}, "LDA": {"a_A": 3.019, "c_A": 4.968}, "gap_eV": {"r²SCAN+rVV10": 2.59, "r²SCAN": 2.55, "PBEsol": 2.18, "LDA": 2.65, "HSE06": 3.49}}, "layered hexagonal (held flat)": {"r²SCAN+rVV10": {"a_A": 3.074, "c_A": 5.357, "c_over_a": 1.743, "mean_u": 0.5, "least_and_most_buckling_of_a_column_A": [0.0, 0.0], "volume_per_cation_site_A3": 21.92, "by_element": {"Ga": {"coordination": 3.3, "bond_A": 1.883, "bader_charge_e": 1.67}, "B": {"coordination": 2.9, "bond_A": 1.502, "bader_charge_e": 2.27}, "N": {"coordination": 2.4, "bond_A": 1.703, "bader_charge_e": -1.8}}}, "r²SCAN": {"a_A": 3.069, "c_A": 5.498}, "PBEsol": {"a_A": 3.078, "c_A": 5.371}, "LDA": {"a_A": 3.058, "c_A": 5.263}, "gap_eV": {"r²SCAN+rVV10": 2.07, "r²SCAN": 2.12, "PBEsol": 1.61, "LDA": 1.82, "HSE06": 2.94}, "last_filled_and_first_empty_levels'_shifts_from_the_wurtzite_phase_eV": {"HSE06": [0.02, -0.53]}}, "rock salt": {"search": "PET-MAD relaxed 27 starts, of which 0 kept this phase, and r²SCAN+rVV10 refined 2.", "not_found": "In r²SCAN+rVV10 it distorted past our own limit of 0.40 Å rms. It ended 0.88 Å rms from that lattice's sites. That end lies at +646.5 meV per formula unit from the wurtzite phase."}, "zinc blende": {"search": "PET-MAD relaxed 51 starts, of which 51 kept this phase, and r²SCAN+rVV10 refined 2.", "r²SCAN+rVV10": {"a_A": 4.314, "volume_per_cation_site_A3": 20.07, "by_element": {"Ga": {"coordination": 4.0, "bond_A": 1.929, "bader_charge_e": 1.65}, "B": {"coordination": 3.8, "bond_A": 1.628, "bader_charge_e": 2.2}, "N": {"coordination": 3.3, "bond_A": 1.809, "bader_charge_e": -1.76}}}, "r²SCAN": {"a_A": 4.323}, "PBEsol": {"a_A": 4.318}, "LDA": {"a_A": 4.28}, "gap_eV": {"r²SCAN+rVV10": 2.69, "r²SCAN": 2.65, "PBEsol": 2.26, "LDA": 2.54, "HSE06": 3.59}, "last_filled_and_first_empty_levels'_shifts_from_the_wurtzite_phase_eV": {"HSE06": [-0.22, -0.12]}}}, "r²SCAN+rVV10_structure_of_the_wurtzite_phase": {"cell_A": [[9.122, 0.0, 0.0], [0.0, 10.533, 0.0], [0.0, 0.0, 10.054]], "fractional_positions": {"Ga": "0.0030 0.9977 0.0029; 0.1776 0.2457 0.0026; 0.9957 0.1728 0.2528; 0.1675 0.4233 0.2465; 0.0080 0.9977 0.5043; 0.1770 0.2483 0.5032; 0.9993 0.1663 0.7539; 0.1795 0.4252 0.7496; 0.9968 0.5014 0.0065; 0.1858 0.7524 0.0012; 0.9977 0.6656 0.2512; 0.1793 0.9118 0.2531; 0.0052 0.5026 0.4961; 0.1846 0.7432 0.5029; 0.0059 0.6690 0.7540; 0.1840 0.9122 0.7508; 0.3374 0.1577 0.2486; 0.5014 0.4220 0.2362; 0.4880 0.2531 0.5022; 0.3398 0.1697 0.7583; 0.3464 0.4955 0.9884; 0.4979 0.7523 0.0073; 0.4976 0.9077 0.2465; 0.4896 0.7440 0.4946; 0.4920 0.9158 0.7572; 0.8248 0.2508 0.0084; 0.6630 0.1724 0.2438; 0.6535 0.0043 0.5038; 0.8296 0.2535 0.4979; 0.6525 0.1777 0.7658; 0.8243 0.4175 0.7489; 0.6622 0.4907 0.0109; 0.8192 0.7539 0.0082; 0.8229 0.9148 0.2489; 0.6567 0.5005 0.4860; 0.8282 0.7520 0.4991; 0.6537 0.6594 0.7516; 0.8225 0.9199 0.7598", "B": "0.3483 0.0052 0.0053; 0.5000 0.2412 0.0101; 0.3357 0.9985 0.4998; 0.4921 0.4293 0.7133; 0.3410 0.6559 0.2468; 0.3345 0.4988 0.4487; 0.3463 0.6598 0.7514; 0.6524 0.0078 0.0082; 0.8322 0.4249 0.2559; 0.6678 0.6585 0.2566", "N": "0.0013 0.9945 0.1942; 0.1703 0.2513 0.1933; 0.0025 0.1695 0.4427; 0.1932 0.4265 0.4429; 0.0032 0.9910 0.6969; 0.1693 0.2527 0.6932; 0.9983 0.1676 0.9447; 0.1667 0.4171 0.9417; 0.9778 0.4909 0.2005; 0.1954 0.7349 0.1966; 0.0047 0.6753 0.4408; 0.1942 0.9221 0.4483; 0.9982 0.4999 0.6860; 0.1975 0.7313 0.6966; 0.0008 0.6790 0.9478; 0.2005 0.9314 0.9450; 0.3374 0.9958 0.1630; 0.4948 0.2505 0.1704; 0.3347 0.1403 0.4425; 0.4716 0.4237 0.4311; 0.3379 0.0062 0.6637; 0.4921 0.2834 0.6924; 0.3566 0.1536 0.9544; 0.5050 0.3809 0.9590; 0.3335 0.5221 0.1845; 0.5004 0.7236 0.2034; 0.3349 0.6396 0.4137; 0.4754 0.9223 0.4422; 0.3608 0.5115 0.7098; 0.4786 0.7407 0.6916; 0.3428 0.6650 0.9127; 0.4995 0.9355 0.9563; 0.6611 0.0026 0.1682; 0.8291 0.2789 0.1998; 0.6579 0.1725 0.4344; 0.8338 0.4211 0.4173; 0.6564 0.0077 0.6929; 0.8271 0.2474 0.6893; 0.6448 0.1566 0.9612; 0.8315 0.4173 0.9364; 0.6872 0.5100 0.2086; 0.8054 0.7381 0.2004; 0.6630 0.6692 0.4163; 0.8280 0.9233 0.4397; 0.6414 0.4897 0.6817; 0.8263 0.7481 0.6911; 0.6601 0.6596 0.9400; 0.8020 0.9317 0.9525"}}, "run_times": ["one phase's search with PET-MAD, and its r²SCAN+rVV10 relaxations in our DFT code, 4 runs (96 atoms): 142 to 912 s each on 4 vCPUs (AMD EPYC).", "one phase's search with PET-MAD, and its r²SCAN+rVV10 relaxations in our DFT code, 2 runs (96 atoms): 133 to 604 s each on 8 vCPUs (AMD EPYC).", "one route's r²SCAN+rVV10 relaxations and elastic bands in our DFT code, with starts and steps from PET-MAD (96 atoms): 1,199 s on 4 vCPUs (AMD EPYC).", "r²SCAN+rVV10 single points in our DFT code, with a search for lower electronic states and Bader charges (96 atoms): 208 s on 16 vCPUs (AMD EPYC).", "the phases, bands and saddle relaxed again in r²SCAN, in our DFT code, with steps from PET-MAD (96 atoms): 803 s on 8 vCPUs (AMD EPYC).", "r²SCAN single points in our DFT code, with a search for lower electronic states (96 atoms): 61 s on 16 vCPUs (AMD EPYC).", "the phases, bands and saddle relaxed again in PBEsol, in our DFT code, with steps from PET-MAD (96 atoms): 359 s on 8 vCPUs (AMD EPYC).", "PBEsol single points in our DFT code, with a search for lower electronic states (96 atoms): 29 s on 16 vCPUs (AMD EPYC).", "the phases, bands and saddle relaxed again in LDA, in our DFT code, with steps from PET-MAD (96 atoms): 543 s on 8 vCPUs (AMD EPYC).", "LDA single points in our DFT code, with a search for lower electronic states (96 atoms): 30 s on 16 vCPUs (AMD EPYC).", "HSE06 single points in our DFT code, with a search for lower electronic states (96 atoms): 31 s on one H200."]}